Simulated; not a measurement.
{"formula": "Mn2Pt5Zn", "space_group": "Pbam", "property": "electric field gradients and quadrupole couplings", "method": {"name": "r²SCAN", "program": "dft", "known_error": "These runs use the DFT code's usual PAW data, as the ground state did."}, "notes": ["The gradients are for atoms at rest. Vzz is the tensor's principal value of largest size. A coupling is the size of eQVzz/h, for the isotope's tabulated quadrupole moment Q (Stone, IAEA, INDC(NDS)-0833, 2021). A site's number counts its element's sites in the structure's order.", "Spin–orbit coupling is left out, which can move the gradients at and beside Pt. In our tests it moved some heavy elements' by next to nothing, and Bi's in Bi₂Se₃ by over half.", "The gradients are those of the magnetic state, whose order, uneven filling of the orbitals or slight distortion can give a site a gradient or an asymmetry that the structure's symmetry forbids. Where it makes a site's atoms differ, the largest is given. An NQR line leaves out the hyperfine field of that order, which would split it.", "The remaining notes are on the crystal's structure and ground state.", "r²SCAN can give a metal moments that are too large, or that the real one lacks, and can choose the wrong order."], "caution": "Some of these results are doubtful; see the notes after them.", "values": {"sites": {"Mn": {"Vzz_1e21_V_per_m2": -1.13, "asymmetry": 0.46, "isotope": "55Mn", "quadrupole_coupling_size_MHz": 8.98, "highest_NQR_line_MHz": 2.59}, "Pt1": {"Vzz_1e21_V_per_m2": 9.52, "asymmetry": 0.01, "Vzz_axis": "at 49° to its shortest bond (to Mn)"}, "Pt2": {"Vzz_1e21_V_per_m2": 8.06, "asymmetry": 0.24, "Vzz_axis": "at 48° to its shortest bond (to Zn)"}, "Pt3": {"Vzz_1e21_V_per_m2": -5.88, "asymmetry": 0.38, "Vzz_axis": "at 65° to its shortest bond (to Zn)"}, "Zn": {"Vzz_1e21_V_per_m2": 2.39, "asymmetry": 0.75, "isotope": "67Zn", "quadrupole_coupling_size_MHz": 7.05, "highest_NQR_line_MHz": 1.94}}}, "structure": {"cell": {"a": 5.476, "b": 10.893, "c": 3.951}, "sites": [["Mn", "4g", 0.2208, 0.1316, 0], ["Pt", "2b", 0, 0, 0.5], ["Pt", "4g", 0.2233, 0.384, 0], ["Pt", "4h", 0.031, 0.745, 0.5], ["Zn", "2d", 0, 0.5, 0.5]], "relaxed_in": "r²SCAN", "starting_structure": "a calculated one from the Alexandria database"}, "ground_state": {"method": "r²SCAN", "program": "dft", "energy_above_hull_meV_per_atom": 4, "magnetic_order": "ferromagnetic"}, "notes_on_the_results": {"notes": ["By Löwdin's projections in the DFT code, Pt1's d orbitals hold 9.14 electrons, and dxy + dx²−y² − (dxz + dyz)/2 − dz² is −0.13, with z along the axis of Vzz; Pt2's d orbitals hold 9.15 electrons, and dxy + dx²−y² − (dxz + dyz)/2 − dz² is −0.08, with z along the axis of Vzz; Pt3's d orbitals hold 9.11 electrons, and dxy + dx²−y² − (dxz + dyz)/2 − dz² is +0.07, with z along the axis of Vzz. These counts move charge from anions to cations, so they compare only between sites with like neighbours, and to about 0.03 electron. A positive imbalance makes Vzz more positive, but uneven p orbitals, which aren't counted, often outweigh it.", "The gradient at Pt1, Pt2 and Pt3 is what is left of large parts that cancel.", "At Mn and Zn, a coarser mesh of k-points may change the gradient by up to a quarter, or by 0.04 × 10²¹ V/m² where it is small.", "We haven't compared a gradient at Pt1, Pt2 and Pt3 with measurement, so the known error doesn't cover it."]}, "run_times": {"this_property": ["r²SCAN single point with electric field gradients (16 atoms, 800 k-points, spin-polarised): 2.4 min on 16 vCPUs (Intel Xeon).", "r²SCAN single point with electric field gradients on a coarser k-mesh as a check (16 atoms, 378 k-points, spin-polarised): 41 s on 16 vCPUs (Intel Xeon).", "r²SCAN single point (16 atoms, 400 k-points, spin-polarised): 58 s on 16 vCPUs (AMD EPYC).", "Together these used 65 vCPU-minutes."]}}